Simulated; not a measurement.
{"formula": "Zr5Si3N", "space_group": "P6_3/mcm", "property": "relaxed structure and formation energy", "method": {"name": "r²SCAN", "program": "dft", "known_error": "On alloys and other crystals with few anions or none in our tests, it missed measured formation enthalpies by 0.05 eV per atom and volumes by 1.5% on average. Its competing phases and elements may have used one too. Put on one zero, their energies agreed within 0.13 meV per atom in nine of ten, but about one magnetic run in fifty ended in another state."}, "notes": ["A learned potential took the relaxation's first steps, and DFT finished it. No distortion of lower symmetry was looked for, except any that an order of spins or orbitals brings, so the crystal may be unstable against one.", "The hull is built from a list of measured and predicted phases of these elements, in the same method. Most of those were relaxed by a learned potential and then loosely by DFT, which in a few left the potential's cell as it was.", "In our tests the cohesive energies of 22 transition metals missed by 0.4 eV per atom on average, and a compound carries its elements' errors in proportion.", "The states at the Fermi level are averaged over about 0.1 eV.", "A label such as Zr1 counts that element's sites, in the structure's order.", "The formation energy is relative to ω-Zr (lower in r²SCAN than its usual form), diamond Si and N₂ molecules.", "Our list of phases has no other structure of this formula, so none was compared.", "The relaxed crystal is itself among the listed phases, one from the Materials Project."], "structure": {"cell": {"a": 7.92, "c": 5.613}, "sites": [["Zr", "4d", "1/3", "2/3", 0], ["Zr", "6g", 0.2335, 0, 0.25], ["Si", "6g", 0.5945, 0, 0.25], ["N", "2b", 0, 0, 0]], "relaxed_in": "r²SCAN", "before_relaxation": {"source": "a calculated one from the Materials Project", "space_group": "P6_3/mcm", "cell": {"a": 7.921, "c": 5.614}, "sites": [["Zr", "4d", "1/3", "2/3", 0], ["Zr", "6g", 0.2336, 0, 0.25], ["Si", "6g", 0.5946, 0, 0.25], ["N", "2b", 0, 0, 0]]}}, "values": {"formation_energy_eV_per_atom": -1.168, "energy_above_hull_meV_per_atom": 0, "cohesive_energy_eV_per_atom": 6.42, "band_gap_eV": 0.0, "states_at_fermi_level_per_eV_per_atom": 0.36, "unenhanced_sommerfeld_coefficient_mJ_per_K2_per_mol_of_atoms": 0.84, "density_g_per_cm3": 6.04, "volume_Å3_per_atom": 16.94, "magnetic_order": "none", "dimensions_of_bonding": 3, "is_polar": false, "nearest_neighbours_Å": {"Zr–N": 2.32, "Zr–Si": 2.79}, "neighbours": {"Zr1": "6 Si at 2.79 Å and 8 Zr (2 at 2.81 and 6 at 3.41 Å)", "Zr2": "2 N at 2.32 Å (74° apart), 5 Si (2 at 2.79, 1 at 2.86 and 2 at 3.12 Å) and 10 Zr (2 at 3.20, 4 at 3.36 and 4 at 3.41 Å)", "Si": "9 Zr (6 at 2.79, 1 at 2.86 and 2 at 3.12 Å)", "N": "6 Zr at 2.32 Å [NZr₆ octahedron]"}, "shortest_distances_of_other_pairs_Å": {"Si–Si": 3.18}, "lowest_mixture_of_other_formulas": [{"formula": "Zr3Si2", "space_group": "P4/mbm", "share_of_atoms": 0.556, "formation_energy_eV_per_atom": -0.928, "structure_is_from": "the Materials Project"}, {"formula": "ZrN", "space_group": "P6_3/mmc", "share_of_atoms": 0.222, "formation_energy_eV_per_atom": -1.953, "structure_is_from": "our own calculations"}, {"formula": "ZrSi", "space_group": "Cmcm", "share_of_atoms": 0.222, "formation_energy_eV_per_atom": -0.98, "structure_is_from": "the Materials Project"}], "energy_above_that_mixture_meV_per_atom": 0}, "notes_on_the_results": {"notes": ["The ZrN in the mixture lies 16 meV per atom below a measured form, which is in space group Fm-3m (COD 1538058).", "No lower state came from starting with parallel or opposed spins."]}, "run_times": {"relaxation_and_ground_state": ["The learned potential PET-MAD, first guess at the structure, which DFT may not use (18 atoms): 15 s on 4 vCPUs (AMD EPYC).", "r²SCAN single point, 4 runs (18 atoms): from 9 s (200 k-points, light settings) to 17 s (36 k-points, spin-polarised) on 4 vCPUs (AMD EPYC), summing to 52 s.", "r²SCAN single point, 9 runs: from 8 s (18 atoms, 175 k-points, spin-polarised, light settings) to 44 s (36 atoms, 100 k-points, spin-polarised, light settings) on 16 vCPUs (AMD EPYC), summing to 2.6 min.", "r²SCAN relaxation (18 atoms, 175 k-points, 4 steps): 8 s on 16 vCPUs (AMD EPYC).", "r²SCAN single point with band energies (18 atoms, 175 k-points, bands at 96 k-points): 13 s on 16 vCPUs (AMD EPYC).", "Together these used 52 vCPU-minutes."]}}